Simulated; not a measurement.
{"subject": "A step of wet etching: the Si–O bond of Si(OH)F₂–OSiH₃, attacked in water by HF₂⁻, with 3 further water molecules", "context": "The cluster is a free molecule that stands for one site of SiO₂, with no lattice to hold it. The etchant is met in buffered and dilute HF. Clusters and etchants are crossed systematically, so this needn't be a workable etch, and one step's rate isn't a film's etch rate.", "cluster_smiles": "O[Si:1](F)(F)[O:2][SiH3]", "etchant_smiles": "[F-:3].F", "numbered_atoms": "1 is the centre, 2 leaves it, and 3 or an atom like it attacks. Protons on N, O, S and halogens are free to move, so the names are of the starting forms.", "total_charge": -1, "method": {"search": "A learned potential (OrbMol-v2), with a correction for the solvent that we fitted to DFT, searched at random for the complexes, intermediates and saddles, with protons passing directly or by way of the other molecules. It kept only paths on which the named etchant breaks the named bond, though a water may bind the centre too, and which leave the cluster's other bonds whole. So an attack by another of the molecules, on another bond or on a capping group may be faster. Most of that search ran on a quicker network that we taught to copy the potential, which then refined the lowest. All structures are closed shells, so no path by way of radicals, or of the solid's own electrons and holes, was searched.", "structures_and_vibrations": "B3LYP-D4 in PySCF, in a C-PCM continuum of water with SMD's radii (but at least 2 Å for metals), then converged the lowest candidates, followed each saddle downhill to both its ends by relaxations in short steps, and gave the vibrations, by differences of its forces. Its basis is def2-SVP on H to F, and def2-TZVP on heavier atoms without the main groups' f functions, with diffuse functions on N, chalcogens and halogens. Every structure, vibration and energy here is from DFT or beyond. ", "energies": "Final energies are single points by PySCF, in the def2-TZVPD basis with density fitting, in SMD's continuum of water at 25 °C, with SMD18's radii for Br and I and at least 2 Å for each metal. Elements past Kr have def2's scalar-relativistic core potentials, and there is no other relativity, no spin–orbit coupling and no counterpoise correction. The second continuum is C-PCM, with 1.2 times the van der Waals radii (1.32 Å for H, and at least 2.4 Å for metals) and no surface tensions. The values in a vacuum are on the same structures. There most ions with two or more negative charges don't bind their last electrons, which only the basis holds in. CCSD(T) is a composite estimate of its basis limit in a vacuum, with ωB97M-V's solvation energy added: Hartree–Fock in quadruple zeta, MP2's correlation extrapolated from triple and quadruple zeta (both by PySCF), and Psi4's DLPNO-CCSD(T) less its local MP2 in triple zeta, with its normal cut-offs, but for a tight one on pairs and looser ones on triples. The bases are jun-cc-pV(n+d)Z for H, B to F and Al to Cl, cc-pwCVnZ for the d block, and aug-cc-pwCVnZ less its highest diffuse shell for the heavier p block, with core potentials from Cu on. The d block's outer cores and the heavier p block's d shells are correlated, and other cores are frozen. On 14 small reactions of ours, the local approximation was 0.014 eV (0.6% of their mean size) from canonical CCSD(T) on average, and at most 0.04 eV (3%), and bound every complex a little too weakly.", "charges_and_bond_orders": "Charges, Wiberg's bond orders (both in intrinsic atomic orbitals) and frontier levels are ωB97M-V's in SMD. Atoms are numbered by their lines in that point's own structure, and angles are in degrees.", "free_energies": "A free energy adds to each method's energy the zero-point and thermal terms of a rigid rotor and harmonic oscillator, with Grimme's free-rotor entropy for soft modes, at 1 mol/L. Each state is the lowest arrangement that was found for it, with no symmetry number or entropy of conformers, so values are for one bond. Changes of conformer and of hydrogen bonds, the moves of protons away from an intermediate's centre or within the reactants' and products' complexes, and a metal's uptake of water are all taken to be fast.", "barriers_and_rates": "The barrier is the largest rise in free energy along the path, from the separate reactants, their complex, or any intermediate that is reached before that rise's top. B3LYP-D4, with estimated thermal terms, judges which minima off the path are so reached. But where such a minimum seemed deep enough to raise the barrier, and its way in lay within about 30 kJ/mol of that top, ωB97M-V at 25 °C settles it for all methods. Every method's barrier is along the path that is lowest by ωB97M-V, which needn't be its own lowest. Rates are Eyring's, with no tunnelling or recrossing. The continuum is that of pure water at 25 °C at every temperature, which is a rough stand-in for a hot or concentrated bath, and its own entropy is counted in the energy. Bringing molecules together costs a gas's entropy here, so a barrier from the separate reactants probably grows too fast with temperature, by roughly 15 kJ/mol in 100 K, and these rates give no reliable activation energy."}, "known_errors": "These calculations missed their check against measurements, in every method. On 31 measured rates of molecules in water, ωB97M-V's barriers are 13 kJ/mol (17%) off on average, which is over a hundredfold in rate. It orders 49 of 53 clearly different pairs of molecules' rates rightly, but its differences are about as far off as the measured ones are large. Against 19 etch rates of Si, Ge and their compounds, each taken as one site's barrier, it's 27 kJ/mol (30%) off, and orders only 16 of 21 clear pairs rightly, so it doesn't predict selectivities. Its 22 activation energies are 30 kJ/mol (51%) too low on average. No molecule tested an oxidation, fluoride's attack on Si, or any bond of Si or Ge but Si–O, and nothing tested HfO₂, ZrO₂, a low-k film or any III–V compound but AlN. For Si–O bonds, ωB97M-V's barriers are 13 kJ/mol (19%) too high on average for four methylsiloxanes with H₃O⁺ and OH⁻, but 30 (30%) too low against six etch rates of silica. In our own tests, three new searches in place of the one, with an earlier and less thorough way of following them up, moved 102 barriers by 4 kJ/mol (6%) on average, 13 of them by over 10, and by at most 26. Converging and vibrating the structures again in a triple-zeta basis on every atom moved 21 smaller cases' barriers by 1.2 kJ/mol (1.4%) on average, and by at most 4. The forces leave out the grid's response. Adding it, on a finer grid, moved 34 structures' free energies by 0.3 kJ/mol on average (0.4% of a typical barrier), and by at most 3.", "separate_reactants": {"about": "The zero of every level is the cluster alone at 1 mol/L, and the etchant together with its waters at 1 mol/L, each in the continuum. The etchant's waters are arranged as in a further search, for forms with fewer hydrogen bonds, whose softer vibrations lower the free energy. ", "cluster": {"centre": "Si2", "centre's_charge": 2.09, "centre's_neighbours": [{"atoms": "Si2–O5", "group": "O(Si), which leaves", "length_ang": 1.585, "bond_order": 0.78, "charge": -1.02, "hydrogen_bonds_accepted": 0}, {"atoms": "Si2–O1", "group": "OH", "length_ang": 1.609, "bond_order": 0.79, "charge": -0.91, "hydrogen_bonds_accepted": 0, "angle_from_the_leaving_atom": 111}, {"atoms": "Si2–F3", "group": "F", "length_ang": 1.598, "bond_order": 0.64, "charge": -0.58, "hydrogen_bonds_accepted": 0, "angle_from_the_leaving_atom": 110}, {"atoms": "Si2–F4", "group": "F", "length_ang": 1.598, "bond_order": 0.64, "charge": -0.58, "hydrogen_bonds_accepted": 0, "angle_from_the_leaving_atom": 110}], "highest_filled_eV": -11.554, "lowest_empty_eV": 0.622, "imaginary_modes_counted_as_real_per_cm": ["61i"]}, "etchant_with_its_waters": {"molecules": "HF₂⁻ + 3 H₂O", "highest_filled_eV": -11.33, "imaginary_modes_counted_as_real_per_cm": ["52i"]}}, "mechanism": "associative: the centre takes a new group, and the bond breaks afterwards", "lowest_path_found": [{"point": "the reactants' complex", "molecules": "Si₂H₄O₂F₂ + HF₂⁻ + 3 H₂O", "free_energy_at_25_C_kJ_per_mol": {"ωB97M-V": 24.5, "PBE0-D3(BJ)": 17.4, "r²SCAN-D4": 12.3, "LC-ωPBE-D3(BJ)": 26.0, "CCSD(T)": 32.2, "ωB97M-V in C-PCM": 19.0}, "energy_without_thermal_terms_by_ωB97M-V_kJ_per_mol": -44.9, "centre": "Si2", "centre's_charge": 2.06, "centre's_neighbours": [{"atoms": "Si2–O5", "group": "O(Si), which leaves", "length_ang": 1.596, "bond_order": 0.76, "charge": -1.02, "hydrogen_bonds_accepted": 0}, {"atoms": "Si2–O1", "group": "OH", "length_ang": 1.594, "bond_order": 0.85, "charge": -0.95, "hydrogen_bonds_accepted": 0, "angle_from_the_leaving_atom": 116}, {"atoms": "Si2–F3", "group": "F", "length_ang": 1.603, "bond_order": 0.63, "charge": -0.58, "hydrogen_bonds_accepted": 0, "angle_from_the_leaving_atom": 107}, {"atoms": "Si2–F4", "group": "F", "length_ang": 1.602, "bond_order": 0.63, "charge": -0.58, "hydrogen_bonds_accepted": 0, "angle_from_the_leaving_atom": 110}], "imaginary_modes_counted_as_real_per_cm": ["18i"]}, {"point": "saddle 1", "what": "Between the two ends of its descents, Si2–F8 forms.", "unstable_mode_per_cm": "77i", "that_mode_mostly_changes": ["Si2–F8"], "free_energy_at_25_C_kJ_per_mol": {"ωB97M-V": 35.7, "PBE0-D3(BJ)": 36.7, "r²SCAN-D4": 23.9, "LC-ωPBE-D3(BJ)": 43.7, "CCSD(T)": 47.7, "ωB97M-V in C-PCM": 34.0}, "energy_without_thermal_terms_by_ωB97M-V_kJ_per_mol": -44.1, "centre": "Si2", "centre's_charge": 2.02, "centre's_neighbours": [{"atoms": "Si2–O5", "group": "O(Si), which leaves", "length_ang": 1.615, "bond_order": 0.74, "charge": -1.02, "hydrogen_bonds_accepted": 0}, {"atoms": "Si2–O1", "group": "OH", "length_ang": 1.606, "bond_order": 0.82, "charge": -0.94, "hydrogen_bonds_accepted": 0, "angle_from_the_leaving_atom": 121}, {"atoms": "Si2–F3", "group": "F", "length_ang": 1.631, "bond_order": 0.58, "charge": -0.61, "hydrogen_bonds_accepted": 0, "angle_from_the_leaving_atom": 100}, {"atoms": "Si2–F4", "group": "F", "length_ang": 1.608, "bond_order": 0.62, "charge": -0.58, "hydrogen_bonds_accepted": 0, "angle_from_the_leaving_atom": 114}, {"atoms": "Si2–F8", "group": "F", "length_ang": 2.393, "bond_order": 0.15, "charge": -0.65, "hydrogen_bonds_accepted": 2, "angle_from_the_leaving_atom": 79}], "other_imaginary_modes_counted_as_real_per_cm": ["27i"]}, {"point": "intermediate 1", "what": "an adduct", "molecules": "Si₂H₄O₂F₃⁻ + HF + 3 H₂O", "free_energy_at_25_C_kJ_per_mol": {"ωB97M-V": 3.2, "PBE0-D3(BJ)": 5.2, "r²SCAN-D4": -5.5, "LC-ωPBE-D3(BJ)": 9.8, "CCSD(T)": 11.4, "ωB97M-V in C-PCM": -0.8}, "energy_without_thermal_terms_by_ωB97M-V_kJ_per_mol": -79.5, "centre": "Si2", "centre's_charge": 1.99, "centre's_neighbours": [{"atoms": "Si2–O5", "group": "O(Si), which leaves", "length_ang": 1.678, "bond_order": 0.65, "charge": -1.01, "hydrogen_bonds_accepted": 1}, {"atoms": "Si2–O1", "group": "OH", "length_ang": 1.665, "bond_order": 0.7, "charge": -0.9, "hydrogen_bonds_accepted": 1, "angle_from_the_leaving_atom": 120}, {"atoms": "Si2–F3", "group": "F", "length_ang": 1.694, "bond_order": 0.51, "charge": -0.65, "hydrogen_bonds_accepted": 0, "angle_from_the_leaving_atom": 91}, {"atoms": "Si2–F4", "group": "F", "length_ang": 1.644, "bond_order": 0.59, "charge": -0.6, "hydrogen_bonds_accepted": 0, "angle_from_the_leaving_atom": 119}, {"atoms": "Si2–F8", "group": "F", "length_ang": 1.72, "bond_order": 0.49, "charge": -0.64, "hydrogen_bonds_accepted": 0, "angle_from_the_leaving_atom": 91}]}, {"point": "saddle 2", "what": "Between the two ends of its descents, Si2–F7 forms and H16 moves from F7 to O11.", "unstable_mode_per_cm": "180i", "that_mode_mostly_changes": ["Si2–F7", "O11–H16", "F7–H16"], "free_energy_at_25_C_kJ_per_mol": {"ωB97M-V": 34.6, "PBE0-D3(BJ)": 42.7, "r²SCAN-D4": 23.8, "LC-ωPBE-D3(BJ)": 45.8, "CCSD(T)": 49.4, "ωB97M-V in C-PCM": 33.5}, "energy_without_thermal_terms_by_ωB97M-V_kJ_per_mol": -48.5, "centre": "Si2", "centre's_charge": 1.96, "centre's_neighbours": [{"atoms": "Si2–O5", "group": "O(Si), which leaves", "length_ang": 1.688, "bond_order": 0.62, "charge": -1.04, "hydrogen_bonds_accepted": 0}, {"atoms": "Si2–O1", "group": "OH", "length_ang": 1.725, "bond_order": 0.6, "charge": -0.88, "hydrogen_bonds_accepted": 1, "angle_from_the_leaving_atom": 100}, {"atoms": "Si2–F3", "group": "F", "length_ang": 1.687, "bond_order": 0.53, "charge": -0.64, "hydrogen_bonds_accepted": 0, "angle_from_the_leaving_atom": 98}, {"atoms": "Si2–F4", "group": "F", "length_ang": 1.674, "bond_order": 0.55, "charge": -0.63, "hydrogen_bonds_accepted": 0, "angle_from_the_leaving_atom": 97}, {"atoms": "Si2–F7", "group": "FH", "length_ang": 2.272, "bond_order": 0.19, "charge": -0.57, "hydrogen_bonds_accepted": 0, "angle_from_the_leaving_atom": 176}, {"atoms": "Si2–F8", "group": "F", "length_ang": 1.7, "bond_order": 0.5, "charge": -0.61, "hydrogen_bonds_accepted": 1, "angle_from_the_leaving_atom": 97}], "other_changing_bonds": [{"atoms": "F7–H16", "length_ang": 1.119, "bond_order": 0.43}, {"atoms": "O11–H16", "length_ang": 1.236, "bond_order": 0.4}]}, {"point": "intermediate 2", "what": "an adduct", "molecules": "Si₂H₄O₂F₄²⁻ + H₃O⁺ + 2 H₂O", "free_energy_at_25_C_kJ_per_mol": {"ωB97M-V": 19.0, "PBE0-D3(BJ)": 25.9, "r²SCAN-D4": 6.2, "LC-ωPBE-D3(BJ)": 27.6, "CCSD(T)": 34.7, "ωB97M-V in C-PCM": 21.7}, "energy_without_thermal_terms_by_ωB97M-V_kJ_per_mol": -74.3, "centre": "Si2", "centre's_charge": 1.95, "centre's_neighbours": [{"atoms": "Si2–O5", "group": "O(Si), which leaves", "length_ang": 1.796, "bond_order": 0.49, "charge": -0.98, "hydrogen_bonds_accepted": 1}, {"atoms": "Si2–O1", "group": "OH", "length_ang": 1.767, "bond_order": 0.55, "charge": -0.9, "hydrogen_bonds_accepted": 1, "angle_from_the_leaving_atom": 89}, {"atoms": "Si2–F3", "group": "F", "length_ang": 1.722, "bond_order": 0.48, "charge": -0.65, "hydrogen_bonds_accepted": 0, "angle_from_the_leaving_atom": 89}, {"atoms": "Si2–F4", "group": "F", "length_ang": 1.736, "bond_order": 0.46, "charge": -0.62, "hydrogen_bonds_accepted": 1, "angle_from_the_leaving_atom": 90}, {"atoms": "Si2–F7", "group": "F", "length_ang": 1.713, "bond_order": 0.51, "charge": -0.66, "hydrogen_bonds_accepted": 0, "angle_from_the_leaving_atom": 179}, {"atoms": "Si2–F8", "group": "F", "length_ang": 1.711, "bond_order": 0.5, "charge": -0.66, "hydrogen_bonds_accepted": 0, "angle_from_the_leaving_atom": 91}]}, {"point": "saddle 3", "what": "Between the two ends of its descents, H22 moves from O11 to O5.", "unstable_mode_per_cm": "510i", "that_mode_mostly_changes": ["O5–H22", "O11–H22"], "free_energy_at_25_C_kJ_per_mol": {"ωB97M-V": 11.3, "PBE0-D3(BJ)": 18.0, "r²SCAN-D4": -1.7, "LC-ωPBE-D3(BJ)": 19.5, "CCSD(T)": 26.4, "ωB97M-V in C-PCM": 11.4}, "energy_without_thermal_terms_by_ωB97M-V_kJ_per_mol": -74.9, "note": "By ωB97M-V, with the thermal terms, it lies under a neighbouring minimum, and so is no barrier from that side.", "centre": "Si2", "centre's_charge": 1.96, "centre's_neighbours": [{"atoms": "Si2–O5", "group": "O(Si), which leaves", "length_ang": 1.863, "bond_order": 0.43, "charge": -0.92, "hydrogen_bonds_accepted": 1}, {"atoms": "Si2–O1", "group": "OH", "length_ang": 1.754, "bond_order": 0.56, "charge": -0.9, "hydrogen_bonds_accepted": 1, "angle_from_the_leaving_atom": 91}, {"atoms": "Si2–F3", "group": "F", "length_ang": 1.713, "bond_order": 0.48, "charge": -0.64, "hydrogen_bonds_accepted": 0, "angle_from_the_leaving_atom": 88}, {"atoms": "Si2–F4", "group": "F", "length_ang": 1.712, "bond_order": 0.48, "charge": -0.62, "hydrogen_bonds_accepted": 1, "angle_from_the_leaving_atom": 89}, {"atoms": "Si2–F7", "group": "F", "length_ang": 1.702, "bond_order": 0.51, "charge": -0.65, "hydrogen_bonds_accepted": 0, "angle_from_the_leaving_atom": 177}, {"atoms": "Si2–F8", "group": "F", "length_ang": 1.704, "bond_order": 0.51, "charge": -0.65, "hydrogen_bonds_accepted": 0, "angle_from_the_leaving_atom": 87}], "other_changing_bonds": [{"atoms": "O5–H22", "length_ang": 1.234, "bond_order": 0.39}, {"atoms": "O11–H22", "length_ang": 1.185, "bond_order": 0.44}]}, {"point": "intermediate 3", "what": "an adduct", "molecules": "Si₂H₅O₂F₄⁻ + 3 H₂O", "free_energy_at_25_C_kJ_per_mol": {"ωB97M-V": 4.4, "PBE0-D3(BJ)": 16.3, "r²SCAN-D4": -1.1, "LC-ωPBE-D3(BJ)": 15.9, "CCSD(T)": 15.8, "ωB97M-V in C-PCM": 3.5}, "energy_without_thermal_terms_by_ωB97M-V_kJ_per_mol": -86.4, "centre": "Si2", "centre's_charge": 1.97, "centre's_neighbours": [{"atoms": "Si2–O5", "group": "OH(Si), which leaves", "length_ang": 1.935, "bond_order": 0.36, "charge": -0.84, "hydrogen_bonds_accepted": 0}, {"atoms": "Si2–O1", "group": "OH", "length_ang": 1.73, "bond_order": 0.59, "charge": -0.9, "hydrogen_bonds_accepted": 1, "angle_from_the_leaving_atom": 90}, {"atoms": "Si2–F3", "group": "F", "length_ang": 1.686, "bond_order": 0.51, "charge": -0.65, "hydrogen_bonds_accepted": 0, "angle_from_the_leaving_atom": 88}, {"atoms": "Si2–F4", "group": "F", "length_ang": 1.684, "bond_order": 0.53, "charge": -0.64, "hydrogen_bonds_accepted": 0, "angle_from_the_leaving_atom": 174}, {"atoms": "Si2–F7", "group": "F", "length_ang": 1.726, "bond_order": 0.48, "charge": -0.62, "hydrogen_bonds_accepted": 1, "angle_from_the_leaving_atom": 87}, {"atoms": "Si2–F8", "group": "F", "length_ang": 1.705, "bond_order": 0.5, "charge": -0.63, "hydrogen_bonds_accepted": 0, "angle_from_the_leaving_atom": 83}]}, {"point": "saddle 4", "what": "Between the two ends of its descents, Si2–O5 breaks.", "unstable_mode_per_cm": "66i", "that_mode_mostly_changes": ["Si2–O5"], "free_energy_at_25_C_kJ_per_mol": {"ωB97M-V": 9.8, "PBE0-D3(BJ)": 20.7, "r²SCAN-D4": 6.5, "LC-ωPBE-D3(BJ)": 24.0, "CCSD(T)": 16.0, "ωB97M-V in C-PCM": 8.6}, "energy_without_thermal_terms_by_ωB97M-V_kJ_per_mol": -74.6, "centre": "Si2", "centre's_charge": 2.03, "centre's_neighbours": [{"atoms": "Si2–O5", "group": "OH(Si), which leaves", "length_ang": 2.781, "bond_order": 0.07, "charge": -0.9, "hydrogen_bonds_accepted": 0}, {"atoms": "Si2–O1", "group": "OH", "length_ang": 1.688, "bond_order": 0.66, "charge": -0.88, "hydrogen_bonds_accepted": 1, "angle_from_the_leaving_atom": 78}, {"atoms": "Si2–F3", "group": "F", "length_ang": 1.69, "bond_order": 0.51, "charge": -0.61, "hydrogen_bonds_accepted": 1, "angle_from_the_leaving_atom": 86}, {"atoms": "Si2–F4", "group": "F", "length_ang": 1.637, "bond_order": 0.58, "charge": -0.61, "hydrogen_bonds_accepted": 0, "angle_from_the_leaving_atom": 175}, {"atoms": "Si2–F7", "group": "F", "length_ang": 1.684, "bond_order": 0.53, "charge": -0.64, "hydrogen_bonds_accepted": 0, "angle_from_the_leaving_atom": 83}, {"atoms": "Si2–F8", "group": "F", "length_ang": 1.656, "bond_order": 0.57, "charge": -0.6, "hydrogen_bonds_accepted": 0, "angle_from_the_leaving_atom": 73}]}, {"point": "the products' complex", "molecules": "SiHOF₄⁻ + SiH₄O + 3 H₂O", "free_energy_at_25_C_kJ_per_mol": {"ωB97M-V": -9.2, "PBE0-D3(BJ)": -4.8, "r²SCAN-D4": -15.4, "LC-ωPBE-D3(BJ)": 2.2, "CCSD(T)": -6.9, "ωB97M-V in C-PCM": -13.1}, "energy_without_thermal_terms_by_ωB97M-V_kJ_per_mol": -91.4, "centre": "Si2", "centre's_charge": 2.04, "centre's_neighbours": [{"atoms": "Si2–O5", "group": "OH(Si), which leaves", "length_ang": 3.77, "bond_order": 0, "charge": -0.91, "hydrogen_bonds_accepted": 1}, {"atoms": "Si2–O1", "group": "OH", "length_ang": 1.652, "bond_order": 0.72, "charge": -0.89, "hydrogen_bonds_accepted": 1}, {"atoms": "Si2–F3", "group": "F", "length_ang": 1.636, "bond_order": 0.59, "charge": -0.6, "hydrogen_bonds_accepted": 0}, {"atoms": "Si2–F4", "group": "F", "length_ang": 1.688, "bond_order": 0.52, "charge": -0.64, "hydrogen_bonds_accepted": 0}, {"atoms": "Si2–F7", "group": "F", "length_ang": 1.718, "bond_order": 0.49, "charge": -0.62, "hydrogen_bonds_accepted": 1}, {"atoms": "Si2–F8", "group": "F", "length_ang": 1.638, "bond_order": 0.59, "charge": -0.61, "hydrogen_bonds_accepted": 0}]}], "barrier": {"at_25_C_kJ_per_mol": {"ωB97M-V": 35.7, "PBE0-D3(BJ)": 42.7, "r²SCAN-D4": 29.3, "LC-ωPBE-D3(BJ)": 45.8, "CCSD(T)": 49.4, "ωB97M-V in C-PCM": 34.3}, "range_over_the_methods_kJ_per_mol": 20.1, "that_range_as_percent_of_ωB97M-V's_barrier": 56, "by_ωB97M-V_it_runs": "from the separate reactants to saddle 1", "its_parts_by_ωB97M-V_kJ_per_mol": {"energy_in_a_vacuum": -101.4, "the_continuum": 57.3, "zero_point_energy": 13.5, "thermal_enthalpy": -8.7, "minus_T_times_entropy": 74.9}, "the_same_rise_by_the_structures'_B3LYP-D4_kJ_per_mol": 37.9}, "rates": [{"celsius": 25, "barrier_by_ωB97M-V_kJ_per_mol": 35.7, "log10_of_the_rate_per_second_with_1_mol_per_L_of_etchant": {"ωB97M-V": 6.5, "PBE0-D3(BJ)": 5.3, "r²SCAN-D4": 7.7, "LC-ωPBE-D3(BJ)": 4.8, "CCSD(T)": 4.1, "ωB97M-V in C-PCM": 6.8}, "log10_of_the_dilute_rate_constant_from_the_separate_reactants_by_ωB97M-V_L_per_mol_s": 6.5}, {"celsius": 80, "barrier_by_ωB97M-V_kJ_per_mol": 48.6, "log10_of_the_rate_per_second_with_1_mol_per_L_of_etchant": {"ωB97M-V": 5.7, "PBE0-D3(BJ)": 4.6, "r²SCAN-D4": 7.4, "LC-ωPBE-D3(BJ)": 4.1, "CCSD(T)": 3.6, "ωB97M-V in C-PCM": 5.9}}], "another_path": {"mechanism": "associative: the centre takes a new group, and the bond breaks afterwards", "points": ["the reactants' complex", "saddle 1", "intermediate 1", {"point": "saddle 5", "what": "Between the two ends of its descents, Si2–F8 forms, H16 moves from O10 to O1, H20 moves from F8 to O9, H21 moves from O11 to O10 and H22 moves from O9 to O11.", "unstable_mode_per_cm": "153i", "that_mode_mostly_changes": ["Si2–F8", "O9–H20", "F8–H20"], "free_energy_at_25_C_kJ_per_mol": {"ωB97M-V": 35.7, "PBE0-D3(BJ)": 43.6, "r²SCAN-D4": 26.7, "LC-ωPBE-D3(BJ)": 44.4, "CCSD(T)": 52.2, "ωB97M-V in C-PCM": 35.7}, "energy_without_thermal_terms_by_ωB97M-V_kJ_per_mol": -43.9, "centre": "Si2", "centre's_charge": 1.96, "centre's_neighbours": [{"atoms": "Si2–O5", "group": "O(Si), which leaves", "length_ang": 1.705, "bond_order": 0.6, "charge": -1.04, "hydrogen_bonds_accepted": 0}, {"atoms": "Si2–O1", "group": "OH", "length_ang": 1.723, "bond_order": 0.6, "charge": -0.89, "hydrogen_bonds_accepted": 1, "angle_from_the_leaving_atom": 89}, {"atoms": "Si2–F3", "group": "F", "length_ang": 1.698, "bond_order": 0.52, "charge": -0.63, "hydrogen_bonds_accepted": 0, "angle_from_the_leaving_atom": 91}, {"atoms": "Si2–F4", "group": "F", "length_ang": 1.67, "bond_order": 0.54, "charge": -0.64, "hydrogen_bonds_accepted": 0, "angle_from_the_leaving_atom": 98}, {"atoms": "Si2–F7", "group": "F", "length_ang": 1.694, "bond_order": 0.53, "charge": -0.64, "hydrogen_bonds_accepted": 0, "angle_from_the_leaving_atom": 167}, {"atoms": "Si2–F8", "group": "FH", "length_ang": 2.193, "bond_order": 0.2, "charge": -0.54, "hydrogen_bonds_accepted": 0, "angle_from_the_leaving_atom": 86}], "other_changing_bonds": [{"atoms": "F8–H20", "length_ang": 1.094, "bond_order": 0.45}, {"atoms": "O9–H20", "length_ang": 1.264, "bond_order": 0.37}]}, {"point": "intermediate 4", "what": "an adduct", "molecules": "Si₂H₅O₂F₄⁻ + 3 H₂O", "free_energy_at_25_C_kJ_per_mol": {"ωB97M-V": -17.5, "PBE0-D3(BJ)": -3.8, "r²SCAN-D4": -21.7, "LC-ωPBE-D3(BJ)": -5.4, "CCSD(T)": -7.9, "ωB97M-V in C-PCM": -19.2}, "energy_without_thermal_terms_by_ωB97M-V_kJ_per_mol": -107.5, "centre": "Si2", "centre's_charge": 1.97, "centre's_neighbours": [{"atoms": "Si2–O5", "group": "O(Si), which leaves", "length_ang": 1.739, "bond_order": 0.55, "charge": -1.02, "hydrogen_bonds_accepted": 1}, {"atoms": "Si2–O1", "group": "OH₂", "length_ang": 1.916, "bond_order": 0.39, "charge": -0.71, "hydrogen_bonds_accepted": 0, "angle_from_the_leaving_atom": 88}, {"atoms": "Si2–F3", "group": "F", "length_ang": 1.716, "bond_order": 0.5, "charge": -0.63, "hydrogen_bonds_accepted": 1, "angle_from_the_leaving_atom": 174}, {"atoms": "Si2–F4", "group": "F", "length_ang": 1.691, "bond_order": 0.51, "charge": -0.65, "hydrogen_bonds_accepted": 0, "angle_from_the_leaving_atom": 90}, {"atoms": "Si2–F7", "group": "F", "length_ang": 1.703, "bond_order": 0.5, "charge": -0.64, "hydrogen_bonds_accepted": 0, "angle_from_the_leaving_atom": 91}, {"atoms": "Si2–F8", "group": "F", "length_ang": 1.686, "bond_order": 0.53, "charge": -0.64, "hydrogen_bonds_accepted": 0, "angle_from_the_leaving_atom": 95}]}, {"point": "saddle 6", "what": "Between the two ends of its descents, H16 moves from O9 to O11 and H20 moves from O1 to O9.", "unstable_mode_per_cm": "709i", "that_mode_mostly_changes": ["O11–H16", "O9–H16"], "free_energy_at_25_C_kJ_per_mol": {"ωB97M-V": 17.9, "PBE0-D3(BJ)": 22.4, "r²SCAN-D4": 0.6, "LC-ωPBE-D3(BJ)": 24.5, "CCSD(T)": 35.4, "ωB97M-V in C-PCM": 20.6}, "energy_without_thermal_terms_by_ωB97M-V_kJ_per_mol": -69.4, "note": "By ωB97M-V, with the thermal terms, it lies under a neighbouring minimum, and so is no barrier from that side.", "centre": "Si2", "centre's_charge": 1.95, "centre's_neighbours": [{"atoms": "Si2–O5", "group": "O(Si), which leaves", "length_ang": 1.775, "bond_order": 0.51, "charge": -1.0, "hydrogen_bonds_accepted": 1}, {"atoms": "Si2–O1", "group": "OH", "length_ang": 1.788, "bond_order": 0.52, "charge": -0.86, "hydrogen_bonds_accepted": 1, "angle_from_the_leaving_atom": 89}, {"atoms": "Si2–F3", "group": "F", "length_ang": 1.72, "bond_order": 0.48, "charge": -0.65, "hydrogen_bonds_accepted": 0, "angle_from_the_leaving_atom": 90}, {"atoms": "Si2–F4", "group": "F", "length_ang": 1.733, "bond_order": 0.47, "charge": -0.62, "hydrogen_bonds_accepted": 1, "angle_from_the_leaving_atom": 90}, {"atoms": "Si2–F7", "group": "F", "length_ang": 1.714, "bond_order": 0.5, "charge": -0.66, "hydrogen_bonds_accepted": 0, "angle_from_the_leaving_atom": 178}, {"atoms": "Si2–F8", "group": "F", "length_ang": 1.709, "bond_order": 0.51, "charge": -0.65, "hydrogen_bonds_accepted": 0, "angle_from_the_leaving_atom": 91}], "other_changing_bonds": [{"atoms": "O1–H20", "length_ang": 1.449, "bond_order": 0.24}, {"atoms": "O9–H16", "length_ang": 1.203, "bond_order": 0.43}, {"atoms": "O9–H20", "length_ang": 1.058, "bond_order": 0.6}, {"atoms": "O11–H16", "length_ang": 1.219, "bond_order": 0.41}]}, "intermediate 2", "saddle 3", "intermediate 3", "saddle 4", "the products' complex"], "barrier_at_25_C_kJ_per_mol": {"ωB97M-V": 36.5, "PBE0-D3(BJ)": 43.6, "r²SCAN-D4": 32.2, "LC-ωPBE-D3(BJ)": 44.4, "CCSD(T)": 52.2, "ωB97M-V in C-PCM": 40.9}}, "net_reaction": {"about": "That bond's reaction with the neutral reagent, between separate molecules in the continuum with no explicit water, each at 1 mol/L but for water, which is pure. Against eight measured equilibria, ωB97M-V's net reactions are 28 kJ/mol (109%) too favourable for the four in which HF replaces a borate's OH, and 6 (47%) off on average for the rest. Against the NBS tables (Wagman et al., J. Phys. Chem. Ref. Data 11, Suppl. 2, 1982), ωB97M-V in SMD hydrates a lone HF 14 kJ/mol (43%) too weakly, and a water 4 kJ/mol (16%) too strongly, which by itself makes the side with HF too high.", "smiles": "F + O[Si](F)(F)O[SiH3] >> O[SiH3] + O[Si](F)(F)F", "free_energy_at_25_C_kJ_per_mol": {"ωB97M-V": -18.7, "PBE0-D3(BJ)": -17.5, "r²SCAN-D4": -22.7, "LC-ωPBE-D3(BJ)": -14.8, "CCSD(T)": -18.5, "ωB97M-V in C-PCM": -15.3}, "energy_without_thermal_terms_by_ωB97M-V_kJ_per_mol": -12.4}, "other_saddles_or_held_points": {"about": "These are the structures' own B3LYP-D4 energies, with no thermal terms, above the reactants' complex. None is on the paths above.", "list": [{"between": ["intermediate 4", "intermediate 3"], "is_a_saddle": true, "energy_kJ_per_mol": 0.4, "changing_bonds_ang": ["O–H 1.70", "O–H 1.24", "O–H 1.18"]}, {"between": ["intermediate 1", "an adduct"], "is_a_saddle": true, "energy_kJ_per_mol": 20.6, "changing_bonds_ang": ["Si–O 3.10"]}, {"between": ["an adduct", "an adduct"], "is_a_saddle": true, "energy_kJ_per_mol": 21.7, "changing_bonds_ang": ["O–H 1.20", "F–H 1.40", "O–H 1.04", "O–H 1.22"]}, {"between": ["the products' complex", "an adduct"], "is_a_saddle": true, "energy_kJ_per_mol": 32.6, "changing_bonds_ang": ["Si–O 2.53", "F–H 1.05", "O–H 1.33"]}]}, "starts_in_the_search": 9375, "series": ["Si–OSiH₃, with OH or F on the centre, in which what changes is the number of F groups on the centre", "Si(OH)F₂–OSiH₃ with each etchant"], "structures_ang": {"the separate cluster": ["O -1.799 0.250 1.042", "Si -0.204 0.268 1.256", "F 0.288 1.692 1.790", "F 0.234 -0.749 2.408", "O 0.548 -0.094 -0.092", "Si 0.784 -0.392 -1.704", "H -2.414 0.453 1.764", "H -0.520 -0.711 -2.328", "H 1.712 -1.537 -1.819", "H 1.371 0.819 -2.318"], "the reactants' complex": ["O 2.090 1.145 -0.761", "Si 2.201 -0.396 -0.364", "F 2.505 -0.579 1.199", "F 3.502 -0.984 -1.089", "O 0.936 -1.306 -0.711", "Si 0.015 -2.319 -1.637", "F -2.164 -1.015 0.509", "F -0.810 -0.823 2.337", "O -2.049 1.087 -1.103", "O 0.041 2.472 0.000", "O 0.079 1.656 2.605", "H 1.273 1.698 -0.477", "H -0.592 -3.341 -0.761", "H 0.900 -2.971 -2.632", "H -1.023 -1.533 -2.337", "H -1.483 -0.925 1.417", "H -1.791 0.751 -1.975", "H -2.103 0.282 -0.528", "H -0.734 2.012 -0.410", "H -0.003 2.242 0.963", "H -0.523 2.118 3.207", "H -0.269 0.730 2.550"], "saddle 1": ["O 0.457 -1.757 -0.954", "Si -0.385 -2.057 0.381", "F -0.587 -3.670 0.254", "F 0.441 -2.022 1.760", "O -1.929 -1.603 0.523", "Si -2.887 -0.311 0.911", "F 1.368 2.076 -2.538", "F -0.139 0.294 0.754", "O 2.491 -0.088 -1.229", "O -0.423 2.109 -0.956", "O 2.322 0.815 1.376", "H 1.167 -1.053 -1.026", "H -2.559 0.236 2.245", "H -2.832 0.741 -0.127", "H -4.268 -0.854 0.951", "H -0.321 1.356 -0.278", "H 2.593 0.267 -0.314", "H 2.204 0.681 -1.762", "H -1.283 1.970 -1.382", "H 0.571 2.092 -1.866", "H 1.357 0.602 1.249", "H 2.644 0.173 2.026"], "intermediate 1": ["O -1.022 1.313 -0.653", "Si 0.616 1.591 -0.552", "F 0.382 2.421 0.905", "F 1.290 2.950 -1.185", "O 1.609 0.481 0.221", "Si 2.526 -0.763 -0.379", "F -2.565 -1.997 0.162", "F 0.897 0.817 -2.063", "O -1.993 -0.073 1.458", "O -2.039 -0.696 -2.230", "O 0.438 -0.335 2.650", "H -1.701 0.554 0.744", "H 3.218 -1.359 0.789", "H 3.539 -0.273 -1.342", "H 1.684 -1.803 -1.017", "H -2.234 -1.269 -1.459", "H -1.310 0.679 -1.354", "H -2.308 -1.179 0.767", "H -1.361 -1.174 -2.731", "H 0.933 0.053 1.895", "H 0.570 0.286 3.383", "H -1.168 -0.225 1.990"], "saddle 2": ["O 0.284 -1.241 0.428", "Si 0.620 0.255 1.220", "F 0.452 -0.487 2.725", "F 0.455 1.745 1.965", "O 2.306 0.267 1.137", "Si 3.381 -0.731 0.417", "F -1.641 0.364 1.409", "F 0.322 1.021 -0.269", "O -1.540 2.470 -1.618", "O -1.286 -1.526 -1.714", "O -2.832 0.324 -0.623", "H 0.183 -1.975 1.050", "H 3.330 -2.107 0.978", "H 4.741 -0.182 0.658", "H 3.167 -0.818 -1.052", "H -2.222 0.342 0.452", "H -0.666 -1.476 -0.932", "H -0.776 2.119 -1.113", "H -1.620 -2.436 -1.722", "H -2.534 1.163 -1.068", "H -2.371 -0.410 -1.130", "H -1.754 3.318 -1.199"], "intermediate 2": ["O 0.089 -1.837 0.626", "Si 0.671 -1.240 -0.932", "F 2.297 -1.653 -0.549", "F -0.939 -0.780 -1.394", "O 0.926 0.376 -0.190", "Si 2.381 1.003 0.264", "F 0.423 -2.787 -1.625", "F 1.212 -0.651 -2.444", "O -1.635 -0.554 2.114", "O -2.584 1.310 -1.315", "O -1.071 1.533 0.785", "H -1.741 1.593 0.026", "H 2.978 0.298 1.426", "H 2.110 2.405 0.680", "H 3.363 1.034 -0.846", "H -1.396 0.777 1.410", "H -2.417 1.963 -2.012", "H -1.304 -0.549 3.026", "H -0.154 -2.770 0.564", "H -0.968 -1.096 1.579", "H -2.022 0.533 -1.540", "H -0.220 1.092 0.345"], "saddle 3": ["O 0.351 -1.860 0.601", "Si 0.743 -1.175 -0.966", "F 2.421 -1.369 -0.680", "F -0.927 -0.892 -1.210", "O 0.893 0.521 -0.212", "Si 2.325 1.315 0.066", "F 0.648 -2.692 -1.731", "F 1.079 -0.451 -2.472", "O -1.395 -0.758 2.251", "O -2.613 1.217 -1.278", "O -1.059 1.440 0.880", "H -1.758 1.488 0.168", "H 3.108 0.694 1.161", "H 1.948 2.688 0.487", "H 3.153 1.399 -1.158", "H -1.323 0.671 1.479", "H -2.100 0.392 -1.422", "H -2.248 -1.203 2.131", "H -0.754 -1.233 1.638", "H 1.144 -2.127 1.085", "H -3.530 0.929 -1.147", "H -0.105 1.004 0.329"], "intermediate 3": ["O 1.473 0.950 0.351", "Si 0.152 0.962 1.468", "F -0.241 2.525 0.974", "F 1.059 1.495 2.785", "O -1.019 0.300 0.079", "Si -2.695 0.184 0.210", "F 0.450 -0.688 1.877", "F -1.267 0.907 2.411", "O 1.510 1.261 -2.307", "O 1.360 -2.505 0.042", "O 0.032 -0.999 -1.837", "H -0.582 -0.212 -0.711", "H -3.145 -0.253 -1.133", "H -3.267 1.507 0.524", "H -3.093 -0.830 1.208", "H 1.018 -1.946 0.772", "H 0.582 -1.621 -1.302", "H 1.533 1.247 -1.311", "H 2.058 0.190 0.471", "H 2.437 1.229 -2.585", "H 0.992 -3.387 0.202", "H 0.654 -0.318 -2.188"], "saddle 4": ["O 1.921 -0.190 0.951", "Si 0.728 0.403 1.987", "F 0.509 1.677 0.898", "F 1.490 1.304 3.122", "O -0.768 -1.119 0.203", "Si -2.384 -1.244 0.525", "F 0.755 -1.035 2.863", "F -0.865 0.572 2.410", "O 2.467 0.301 -1.643", "O -1.126 2.062 -1.350", "O -0.056 -0.376 -2.293", "H -0.505 -0.896 -0.729", "H -3.036 -2.116 -0.489", "H -3.077 0.067 0.506", "H -2.525 -1.868 1.860", "H -0.881 1.249 -1.835", "H -0.118 -0.997 -3.034", "H 2.631 1.248 -1.766", "H 2.246 -1.068 1.197", "H 2.300 0.189 -0.670", "H -0.614 1.985 -0.523", "H 0.907 -0.150 -2.189"], "the products' complex": ["O -0.459 -0.262 1.104", "Si -0.345 -1.911 1.123", "F -0.751 -2.778 2.450", "F -1.930 -2.034 0.558", "O -1.770 1.004 -0.796", "Si -2.614 0.135 -1.924", "F 1.274 -1.865 1.696", "F 0.182 -2.752 -0.180", "O 0.500 2.560 -1.155", "O 3.410 -0.588 0.535", "O 1.605 1.456 1.155", "H 0.356 0.296 1.237", "H -3.869 -0.421 -1.359", "H -1.799 -0.975 -2.477", "H -2.949 1.090 -3.007", "H 0.272 3.499 -1.083", "H 4.191 -0.656 1.104", "H 2.354 0.878 0.888", "H 2.740 -1.167 0.953", "H -0.360 2.082 -1.108", "H -1.343 0.502 -0.042", "H 1.308 1.906 0.330"], "saddle 5": ["O 1.441 -0.921 -1.253", "Si 1.070 0.738 -1.530", "F 0.841 2.419 -1.453", "F 0.635 0.628 -3.139", "O -0.467 0.479 -0.839", "Si -1.714 1.462 -0.475", "F 2.705 1.043 -1.847", "F 1.763 1.058 0.525", "O 0.476 0.442 2.401", "O -0.236 -2.729 -0.276", "O -1.155 -1.549 1.960", "H -2.049 -1.233 1.751", "H -2.828 0.612 0.023", "H -1.382 2.442 0.594", "H -2.209 2.218 -1.657", "H 0.418 -2.074 -0.654", "H 0.278 -3.528 -0.088", "H -0.053 1.200 2.699", "H 2.355 -1.154 -1.463", "H 1.133 0.766 1.370", "H -0.842 -2.010 1.133", "H -0.178 -0.311 2.217"], "intermediate 4": ["O 0.453 -1.081 0.375", "Si 0.383 -0.211 -1.330", "F 0.482 -1.783 -2.011", "F -1.302 -0.358 -1.282", "O 0.290 1.299 -0.471", "Si 1.493 2.283 0.046", "F 2.084 -0.166 -1.287", "F 0.345 0.501 -2.857", "O -1.305 -0.249 2.168", "O 0.324 -3.739 -0.123", "O -2.068 1.929 0.700", "H -2.830 1.725 0.137", "H 2.337 2.788 -1.068", "H 2.373 1.631 1.050", "H 0.846 3.452 0.698", "H -0.884 0.055 2.986", "H 0.308 -3.401 -1.039", "H -1.677 0.566 1.745", "H 0.373 -2.070 0.338", "H -0.204 -0.754 1.064", "H -0.550 -4.138 0.013", "H -1.272 1.721 0.147"], "saddle 6": ["O 0.394 -1.741 0.782", "Si 0.816 -1.156 -0.853", "F 2.489 -1.422 -0.558", "F -0.859 -0.881 -1.205", "O 0.954 0.490 -0.203", "Si 2.338 1.277 0.194", "F 0.662 -2.758 -1.443", "F 1.197 -0.613 -2.428", "O -1.401 -0.602 2.106", "O -2.733 1.020 -1.270", "O -1.198 1.472 0.891", "H -1.877 1.473 0.162", "H 3.038 0.676 1.359", "H 1.943 2.659 0.576", "H 3.294 1.374 -0.938", "H -1.393 0.463 1.546", "H -2.619 1.645 -2.002", "H -2.253 -1.035 1.935", "H 0.287 -2.702 0.789", "H -0.670 -1.137 1.560", "H -2.061 0.316 -1.420", "H -0.349 1.181 0.420"]}, "run_times": ["search by a learned potential (OrbMol-v2) plus a model of solvation, 2 runs (12 to 22 atoms): 333 to 1,298 s each on 16 vCPUs (AMD EPYC).", "convergence of saddles, with the descents to their ends, by B3LYP-D4 in C-PCM water, in PySCF, 10 runs (22 atoms): 374 to 1,296 s each on 8 vCPUs (AMD EPYC).", "relaxation of the lowest candidates by B3LYP-D4 in C-PCM water, in PySCF, 6 runs (22 atoms): 273 to 479 s each on 8 vCPUs (AMD EPYC, Intel Xeon).", "vibrations by B3LYP-D4 in C-PCM water, in PySCF, 12 runs (22 atoms): 443 to 647 s each on 16 vCPUs (AMD EPYC, Intel Xeon).", "search by a learned potential (OrbMol-v2) plus a model of solvation, 4 runs (2 to 10 atoms): 11 to 237 s each on 4 vCPUs (AMD EPYC, Intel Xeon).", "relaxation of the lowest candidates by B3LYP-D4 in C-PCM water, in PySCF, 5 runs (2 to 12 atoms): 12 to 294 s each on 4 vCPUs (AMD EPYC).", "vibrations by B3LYP-D4 in C-PCM water, in PySCF, 5 runs (2 to 12 atoms): 7 to 189 s each on 4 vCPUs (AMD EPYC, Intel Xeon).", "def2-TZVPD single points in PySCF, in four functionals in SMD water, and in ωB97M-V also in C-PCM and a vacuum, 17 runs (2 to 22 atoms): 11 to 947 s each on 4 vCPUs (AMD EPYC, Intel Xeon)."]}